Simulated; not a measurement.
{"formula": "AgNbO3", "space_group": "R3c", "property": "band gap", "method": {"name": "HSE06, without phonons or spin–orbit coupling, but for the values that name the coupling", "program": "dft", "known_error": "In our tests on 25 oxides of early transition metals to which it gave 2 to 4 eV, HSE06 missed the measured gap, mostly an edge of absorption, by 0.4 eV on average, and was usually too wide."}, "notes": ["HSE06's band edges were sought on its k-mesh, at points where the ground state's bands lie at or near their edges, and where its own levels pointed to a narrower gap. So a place that symmetry doesn't fix is usually taken from those bands, and is only rough.", "Coordinates of k are in the reciprocal axes of the conventional cell."], "structure": {"cell": {"a": 5.537, "c": 13.865}, "sites": [["Ag", "6a", 0, 0, 0], ["Nb", "6a", 0, 0, 0.2445], ["O", "18b", 0.001, 0.437, 0.0098]], "relaxed_in": "r²SCAN", "starting_structure": "a calculated one from the Alexandria database"}, "values": {"band_gap_eV": 3.49, "gap_type": "indirect", "valence_top_at": "near k = (0.53, 0, 0.11)", "conduction_bottom_at": "Γ", "least_direct_gap_eV": 3.56, "least_direct_gap_at": "Γ", "band_gap_with_spin_orbit_eV": 3.4}, "measured": ["Measured on AgNbO3 (Pbcm): band gap 2.8 eV (polycrystal, UV-vis absorption).", "Measured on AgNbO3 (perovskite): band gap 2.8 eV.", "Measured on AgNbO3 (phase not stated): band gap 2.9 eV.", "Measured on AgNbO3 (Pbcm): optical gap 2.8 eV (roughly, at an unstated temperature, by optical absorption, on a polycrystal)."], "ground_state": {"method": "r²SCAN", "program": "dft", "energy_above_hull_meV_per_atom": 15, "band_gap_eV": 2.41, "magnetic_order": "none"}, "notes_on_the_results": {"notes": ["The gap with spin–orbit coupling is HSE06's, less the 0.09 eV that the coupling takes from the gap in r²SCAN on this structure.", "The remaining notes are on the crystal's structure and ground state.", "The crystal lies 15 meV per atom above another structure of this formula, one built by analogy in space group C2/m."]}, "run_times": {"this_property": ["HSE06 single point with band energies (10 atoms, 4×4×4 k-mesh, bands at 1 k-point): 21 s on 16 vCPUs (Intel Xeon).", "r²SCAN+SOC single point with band energies (10 atoms, 4×4×4 k-mesh, with a search for the band edges over many further k-points): 18 s on 16 vCPUs (Intel Xeon).", "Together these used 10 vCPU-minutes.", "Of these, the runs added for a study of the band edges with spin–orbit coupling (methods run: r²SCAN+SOC) used 4.8 vCPU-minutes.", "A calculation may also rest on runs that weren't added for it."]}}